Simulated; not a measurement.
{"material": "amorphous SiO₂/largely crystalline HfO₂ with an oxide layer of 50% Sc and 50% Sr", "family": "dipole layers between amorphous silica and largely crystalline hafnia", "design": {"dopant": "Sr", "codopant": "Sc", "share": 50}, "added_cations_1e14_per_cm2": {"Sc": 3.63, "Sr": 3.63}, "method": "Learned potentials made this structure. NEP89 quenched the two films, and PET-MAD relaxed them, and then, with every mass set to 25 u, melted the middle of the stack at 5000 K, held it at 3200 K for 4.5 ps, cooled it to 1400 K in 9 ps and then to 100 K, and relaxed it. r²SCAN at 500 eV (PAW, Γ point, dipole correction) then relaxed it for up to 12 steps, towards 0.12 eV/Å. Atoms tagged 0 stayed where the potentials put them, and those tagged 2 moved as one body. The undoped stacks' and crystalline oxides' values were calculated beforehand in the DFT code, with the same PAW files. A threshold shift is the vacuum step of a blank, which is the same stack with a layer of HfO₂, less this stack's.", "check_against_measurements": "This method missed its check: for six elements, differences between mean shifts were 0.32 V off, where 0.25 was allowed and predicting no change gives 0.44. That supports a large change's direction, and not its size. The other quantities are unchecked. Measured with Sc alone, in other stacks: −0.05 V for a whole film of its oxide, with fixed charge taken out (Adachi et al., ECS Transactions 11(4), 157, 2007). Measured with Sr alone, in other stacks: the most negative of five caps of unknown dose (Kirsch et al., Applied Physics Letters, 2008), whose shifts were 0.25 to 0.6 V in size (Sivasubramani et al., VLSI Symposium 2007).", "limits": "There is no silicon channel, gate metal or fixed charge, and the layer was put at the interface by hand. The potentials have no explicit long-range electrostatics. PET-MAD's energies favour large dipoles more than r²SCAN's do, so it probably exaggerates differences between layers. The slab's free faces can set its gap. The melt's height is fixed by an assumed volume for each oxide, which the added thickness mostly repeats.", "note": "This is one small glass. Its step scatters from glass to glass by 0.6 to 1.2 V, depending on the layer, so only the mean of many is a prediction. A state's shares are as the DFT code divides it among the atoms, and another division would give other shares.", "zero_of_the_shifts": "The blank only adds HfO₂ to HfO₂, which should shift nothing, yet its vacuum step lies 0.26 ± 0.05 V from that of the stack with no layer, for an unknown cause. So the zero of these shifts is unsure by about that much, and those from the blank were mostly more negative than the measured ones.", "threshold_shift_of_all_cells_V": {"mean": -0.715, "standard_error": 0.079, "cells": 128, "mean_from_the_stack_with_no_layer": -0.45}, "r2SCAN": {"vacuum_step_hafnia_less_silica_eV": -0.849, "slab_gap_eV": 3.989, "highest_filled_state_shares": {"O": 0.93, "Si": 0.02, "Hf": 0.02, "Sc": 0.01, "Sr": 0.03}, "lowest_empty_state_shares": {"O": 0.27, "Si": 0.02, "Hf": 0.08, "Sc": 0.62, "Sr": 0.01}, "threshold_shift_V": -1.15, "largest_force_left_eV_per_angstrom": 0.052, "dopants": {"Sc": {"effective_coordination_number": 4.67, "oxygen_bond_angstrom": 2.051, "share_of_its_oxygens_on_Si": 0.58, "share_of_its_oxygens_on_Hf": 0.53}, "Sr": {"effective_coordination_number": 5.22, "oxygen_bond_angstrom": 2.516, "share_of_its_oxygens_on_Si": 0.79, "share_of_its_oxygens_on_Hf": 0.37}}, "Si_O_Si_bridges": 39, "oxygens_on_one_Si": 18, "O_O_bonds": 0}, "HSE06_on_that_structure": {"vacuum_step_hafnia_less_silica_eV": -0.945, "slab_gap_eV": 5.269}, "structure_from_the_learned_potentials": {"cell_angstrom": [10.5, 10.5, 29.0], "elements": "O O O O Si O O Si O O O Si O O Si O O Si O O O O O O O O O O Si O Si O Si O O Si O Si O O O O Si O Si O O Si O O Si Si Si O O Si O O O O O Si Si O Si Si O Si Si Si O O O O O O O O O O O Hf Hf O Hf Hf O O O O O O O O O O O O O Hf O Hf O Hf O O O Hf O O O O Hf O O O O O Hf O Hf O Hf Hf Hf Hf Hf Hf Hf Hf O O O Hf Hf O O Hf O O O Hf O Hf O O Sc Sr Sc Sr O O Sc O O Sr Sc O O O O Sr", "tags": "101111010100111100110011010010011000100010010101010101110000000101001001112111112221212111222121222222121211122211112212112111112122122222221112111111111111111111", "positions_angstrom": [[1.15, 2.202, 9.715], [8.316, 8.392, 5.548], [4.42, 5.033, 9.689], [0.603, 9.221, 12.349], [3.397, 1.625, 11.847], [0.276, 3.543, 12.005], [6.318, 6.711, 5.369], [4.287, 4.581, 11.247], [1.421, 1.264, 5.623], [1.913, 1.066, 12.153], [6.534, 1.057, 6.048], [5.37, 5.598, 6.061], [4.023, 0.76, 10.584], [4.696, 9.067, 17.901], [7.135, 9.87, 10.968], [9.886, 1.284, 11.484], [9.181, 1.003, 5.689], [1.27, 0.757, 8.92], [7.297, 9.924, 12.546], [8.373, 4.914, 12.644], [0.269, 9.429, 5.824], [5.67, 9.144, 5.856], [5.654, 9.205, 10.453], [3.152, 7.292, 9.345], [2.613, 5.385, 7.664], [5.024, 2.967, 15.481], [7.86, 4.992, 8.225], [8.038, 2.604, 7.406], [5.888, 4.247, 16.031], [3.978, 0.631, 5.824], [2.709, 4.539, 6.28], [9.262, 6.083, 10.238], [4.816, 8.109, 14.742], [3.137, 3.019, 6.577], [5.168, 0.045, 8.121], [8.206, 8.943, 8.448], [1.223, 10.025, 9.865], [0.126, 0.5, 6.207], [1.202, 4.577, 5.688], [2.591, 0.856, 7.993], [10.361, 0.759, 13.874], [9.595, 8.329, 7.87], [6.825, 8.054, 6.131], [6.219, 8.96, 15.33], [2.78, 1.459, 6.492], [0.312, 6.239, 12.271], [8.992, 4.563, 5.886], [9.238, 6.129, 11.921], [10.44, 6.802, 5.895], [5.764, 4.43, 11.972], [10.389, 5.257, 6.368], [0.497, 0.298, 12.382], [3.793, 6.082, 8.505], [8.256, 9.074, 10.053], [9.374, 3.51, 9.834], [6.89, 4.284, 13.153], [3.939, 5.173, 5.392], [8.042, 10.459, 7.883], [7.034, 8.044, 7.76], [0.086, 0.824, 7.819], [4.993, 6.322, 7.462], [9.786, 8.22, 6.254], [7.77, 4.099, 6.876], [6.696, 0.81, 10.256], [9.235, 4.966, 9.095], [5.259, 0.174, 9.728], [6.305, 4.276, 6.217], [5.329, 0.082, 6.498], [10.459, 2.651, 10.682], [7.97, 1.132, 6.771], [10.423, 5.112, 8.003], [4.325, 7.188, 15.985], [3.331, 5.609, 12.081], [9.824, 3.635, 19.92], [5.884, 7.095, 23.576], [2.181, 8.494, 17.894], [4.755, 3.61, 19.96], [8.252, 0.434, 15.899], [5.017, 0.047, 20.017], [5.618, 7.428, 13.462], [8.646, 1.844, 21.814], [1.926, 8.841, 23.203], [4.513, 0.092, 22.103], [3.477, 8.707, 14.066], [9.76, 3.594, 22.103], [3.737, 7.181, 17.852], [5.925, 5.338, 21.62], [7.268, 3.926, 16.785], [8.842, 8.042, 15.157], [7.482, 8.584, 18.436], [8.326, 7.09, 23.629], [3.074, 0.091, 23.627], [3.397, 5.342, 21.815], [2.481, 5.674, 18.471], [0.633, 7.094, 23.575], [10.476, 7.151, 19.666], [5.884, 3.591, 23.578], [0.676, 8.84, 21.618], [3.074, 3.591, 23.631], [1.926, 5.341, 23.203], [8.325, 0.091, 23.627], [7.178, 8.84, 23.204], [2.484, 3.311, 16.673], [1.926, 1.839, 23.203], [4.239, 0.43, 15.853], [0.674, 5.342, 21.617], [1.868, 3.407, 19.468], [0.478, 9.066, 19.051], [4.708, 7.186, 19.715], [3.397, 1.843, 21.814], [8.648, 8.841, 21.814], [8.646, 5.342, 21.813], [8.046, 9.098, 16.587], [7.443, 2.056, 18.859], [1.761, 0.683, 16.108], [9.887, 2.916, 15.308], [8.325, 3.593, 23.63], [5.924, 1.833, 21.621], [10.24, 0.909, 16.051], [0.674, 1.833, 21.619], [3.27, 2.032, 15.114], [10.167, 1.99, 17.741], [7.177, 1.84, 23.205], [5.873, 8.78, 19.512], [3.281, 10.493, 17.512], [0.665, 5.222, 19.39], [3.537, 3.827, 18.342], [0.863, 4.177, 15.916], [4.511, 3.593, 22.107], [5.692, 1.891, 19.55], [3.074, 7.091, 23.628], [5.925, 8.839, 21.62], [4.148, 1.801, 18.176], [9.763, 0.092, 22.102], [7.177, 5.341, 23.205], [3.397, 8.842, 21.813], [0.634, 3.593, 23.573], [4.512, 7.093, 22.104], [5.884, 0.093, 23.576], [0.633, 0.092, 23.575], [1.819, 0.294, 19.004], [0.595, 1.8, 19.538], [10.344, 4.83, 17.583], [9.763, 7.092, 22.101], [9.961, 0.08, 19.99], [6.367, 4.926, 14.565], [1.668, 4.819, 12.944], [3.92, 8.002, 11.73], [9.451, 2.612, 13.366], [6.254, 0.895, 14.473], [10.053, 9.544, 17.278], [4.88, 4.934, 17.176], [7.458, 8.184, 13.663], [7.446, 2.759, 13.366], [3.434, 3.182, 11.374], [0.888, 8.066, 14.462], [8.647, 3.363, 18.036], [8.477, 7.468, 12.216], [1.199, 5.698, 14.769], [4.156, 1.514, 13.262], [1.878, 3.237, 14.196], [0.765, 7.835, 10.072]]}, "structure_after_r2SCAN": {"cell_angstrom": [10.5, 10.5, 29.0], "elements": "O O O O Si O O Si O O O Si O O Si O O Si O O O O O O O O O O Si O Si O Si O O Si O Si O O O O Si O Si O O Si O O Si Si Si O O Si O O O O O Si Si O Si Si O Si Si Si O O O O O O O O O O O Hf Hf O Hf Hf O O O O O O O O O O O O O Hf O Hf O Hf O O O Hf O O O O Hf O O O O O Hf O Hf O Hf Hf Hf Hf Hf Hf Hf Hf O O O Hf Hf O O Hf O O O Hf O Hf O O Sc Sr Sc Sr O O Sc O O Sr Sc O O O O Sr", "tags": "101111010100111100110011010010011000100010010101010101110000000101001001112111112221212111222121222222121211122211112212112111112122122222221112111111111111111111", "positions_angstrom": [[1.183, 2.236, 9.652], [8.316, 8.392, 5.548], [4.451, 5.04, 9.646], [0.712, 9.24, 12.344], [3.456, 1.734, 11.804], [0.342, 3.551, 11.946], [6.318, 6.711, 5.369], [4.342, 4.664, 11.217], [1.421, 1.264, 5.623], [2.002, 1.106, 12.085], [6.534, 1.057, 6.048], [5.37, 5.598, 6.061], [4.098, 0.936, 10.51], [4.91, 9.077, 17.671], [7.201, 9.97, 10.936], [9.951, 1.282, 11.403], [9.181, 1.003, 5.689], [1.27, 0.757, 8.92], [7.429, 10.027, 12.5], [8.458, 4.926, 12.563], [0.269, 9.429, 5.824], [5.67, 9.144, 5.856], [5.7, 9.328, 10.463], [3.156, 7.303, 9.324], [2.613, 5.385, 7.664], [5.156, 3.114, 15.435], [7.86, 4.992, 8.225], [8.038, 2.604, 7.406], [6.002, 4.427, 15.918], [3.978, 0.631, 5.824], [2.709, 4.539, 6.28], [9.262, 6.121, 10.18], [4.918, 8.266, 14.568], [3.137, 3.019, 6.577], [5.168, 0.045, 8.121], [8.206, 8.943, 8.448], [1.236, 10.052, 9.896], [0.126, 0.5, 6.207], [1.202, 4.577, 5.688], [2.591, 0.856, 7.993], [10.47, 0.826, 13.775], [9.595, 8.329, 7.87], [6.825, 8.054, 6.131], [6.355, 9.006, 15.219], [2.78, 1.459, 6.492], [0.396, 6.237, 12.113], [8.992, 4.563, 5.886], [9.31, 6.15, 11.853], [10.44, 6.802, 5.895], [5.831, 4.47, 11.886], [10.389, 5.257, 6.368], [0.592, 0.319, 12.298], [3.793, 6.082, 8.505], [8.28, 9.109, 10.042], [9.376, 3.516, 9.831], [6.957, 4.353, 13.066], [3.939, 5.173, 5.392], [8.042, 10.459, 7.883], [7.034, 8.044, 7.76], [0.086, 0.824, 7.819], [4.993, 6.322, 7.462], [9.786, 8.22, 6.254], [7.77, 4.099, 6.876], [6.777, 0.902, 10.201], [9.235, 4.966, 9.095], [5.325, 0.279, 9.707], [6.305, 4.276, 6.217], [5.329, 0.082, 6.498], [10.501, 2.667, 10.631], [7.97, 1.132, 6.771], [10.423, 5.112, 8.003], [4.308, 7.301, 15.714], [3.437, 5.736, 12.035], [10.01, 3.707, 19.687], [6.132, 7.181, 23.323], [2.367, 8.561, 17.701], [5.002, 3.699, 19.714], [8.413, 0.502, 15.758], [5.216, 0.114, 19.741], [5.685, 7.579, 13.282], [8.895, 1.93, 21.56], [2.175, 8.927, 22.949], [4.761, 0.178, 21.85], [3.625, 8.973, 13.907], [10.009, 3.68, 21.85], [3.941, 7.198, 17.638], [6.173, 5.425, 21.367], [7.382, 4.179, 16.692], [8.994, 8.092, 15.006], [7.718, 8.624, 18.271], [8.574, 7.176, 23.375], [3.323, 0.178, 23.374], [3.646, 5.428, 21.561], [2.626, 5.775, 18.285], [0.882, 7.18, 23.321], [10.651, 7.241, 19.484], [6.132, 3.677, 23.324], [0.925, 8.926, 21.364], [3.323, 3.677, 23.377], [2.174, 5.427, 22.949], [8.574, 0.177, 23.373], [7.427, 8.927, 22.95], [2.6, 3.428, 16.539], [2.175, 1.926, 22.949], [4.421, 0.527, 15.736], [0.923, 5.428, 21.363], [2.06, 3.514, 19.3], [0.694, 9.14, 18.864], [4.918, 7.241, 19.512], [3.646, 1.929, 21.56], [8.897, 8.927, 21.56], [8.894, 5.429, 21.559], [8.237, 9.16, 16.428], [7.628, 2.097, 18.558], [1.937, 0.758, 15.979], [9.98, 3.014, 15.15], [8.574, 3.679, 23.377], [6.173, 1.92, 21.367], [10.403, 0.964, 15.905], [0.922, 1.919, 21.365], [3.406, 2.136, 15.048], [10.366, 2.12, 17.529], [7.426, 1.926, 22.951], [6.078, 8.826, 19.284], [3.488, 10.523, 17.377], [0.834, 5.321, 19.176], [3.693, 3.913, 18.181], [0.975, 4.256, 15.745], [4.76, 3.679, 21.853], [5.895, 1.963, 19.299], [3.323, 7.177, 23.374], [6.174, 8.926, 21.367], [4.288, 1.9, 17.994], [10.011, 0.179, 21.848], [7.426, 5.428, 22.951], [3.646, 8.928, 21.56], [0.883, 3.68, 23.319], [4.761, 7.18, 21.85], [6.133, 0.179, 23.323], [0.882, 0.178, 23.321], [2.031, 0.362, 18.842], [0.804, 1.887, 19.304], [10.469, 4.945, 17.39], [10.011, 7.178, 21.848], [10.164, 0.178, 19.737], [6.453, 5.082, 14.438], [1.771, 4.86, 12.812], [3.922, 8.131, 11.631], [9.481, 2.654, 13.268], [6.372, 0.96, 14.402], [10.263, 9.609, 17.057], [4.98, 5.174, 17.024], [7.557, 8.245, 13.562], [7.475, 2.83, 13.312], [3.405, 3.314, 11.38], [1.115, 8.203, 14.518], [8.817, 3.488, 17.834], [8.552, 7.486, 12.141], [1.289, 5.782, 14.611], [4.269, 1.642, 13.183], [2.012, 3.305, 14.086], [0.773, 7.836, 10.042]]}, "run_times": ["melt and quench of 2 cells with the learned potential PET-MAD, 64 runs (162 atoms): 1,805 to 4,701 s each on 4 vCPUs (AMD EPYC, Intel Xeon).", "r²SCAN relaxation, 128 runs (162 atoms): 118 to 1,779 s each on 16 vCPUs (AMD EPYC, Intel Xeon).", "HSE06 single point, 4 runs (162 atoms): 430 to 992 s each on 16 vCPUs (AMD EPYC, Intel Xeon)."]}